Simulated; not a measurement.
{"formula": "FeTe2", "space_group": "Pnnm", "property": "an insulator's quasiparticle gap, as photoemission measures it", "method": {"name": "G₀W₀, starting from the crystal as relaxed in r²SCAN", "program": "dft", "settings": {"start": "PBE"}, "in_general": "One step of many-body perturbation theory corrects a starting functional's band edges for screened exchange and correlation. Excitons, phonons and spin–orbit coupling, which usually lower absorption edges, are left out. Started from r²SCAN it averaged 0.1 eV above 24 simple solids' measured gaps, and started from HSE06 0.3, scattering by 0.2. From r²SCAN, shallow filled d levels left gaps too narrow, by 1.4 eV in CuCl and 0.5 in ZnO, probably partly because our basis is incomplete. The DFT code calculates the quasiparticle levels. Our own scripts extrapolate them in plane waves and k-points, interpolate the corrections onto the crystal's denser bands, and for heavy atoms may estimate spin–orbit coupling from its effect in r²SCAN."}, "values": {"band_gap_by_G₀W₀_from_PBE_in_eV": null, "least_direct_gap_by_G₀W₀_from_PBE_in_eV": null, "excess_of_the_least_direct_gap_over_the_band_gap_by_G₀W₀_from_PBE_in_eV": null}, "structure": {"cell": {"a": 5.246, "b": 6.246, "c": 3.88}, "sites": [["Fe", "2a", 0, 0, 0], ["Te", "4g", 0.2241, 0.363, 0]], "relaxed_in": "r²SCAN", "starting_structure": "a calculated one from the Materials Project"}, "notes_on_the_results": {"notes": ["G₀W₀ from PBE: no result, since PBE leaves this crystal with no gap, or one under 0.1 eV, and so would screen it as a metal. It counts as no value, but on 128 k-points and with nothing extrapolated, the start's gap was 0.08 eV, and G₀W₀'s was 0.72."]}, "run_times": {"this_calculation": ["G₀W₀@PBE quasiparticle energies with their ground state (6 atoms, 64 k-points, 337 bands, 100 eV screening cutoff): 13 min on 4 vCPUs (Intel Xeon).", "G₀W₀@PBE quasiparticle energies with their ground state (6 atoms, 128 k-points, 337 bands, 100 eV screening cutoff): 13 min on 16 vCPUs (Intel Xeon).", "Together these used 4.2 vCPU-hours."]}}